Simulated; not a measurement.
{"formula": "CsRb3K2I6", "space_group": "C2/m", "property": "spin–orbit splittings at the band edges", "method": {"name": "r²SCAN with spin–orbit coupling", "program": "dft", "known_error": "In our tests on 11 semiconductors with no atom heavier than tellurium, r²SCAN's split-off energies were typically 5% under the measured ones (in Carrier and Wei, arXiv:cond-mat/0403409), while its gaps are usually too narrow, and its spin splittings have had only one test against measurement (Sakano et al., arXiv:1205.3005)."}, "notes": ["The bands, and so the gap, were made self-consistent with spin–orbit coupling, with no atom moved.", "The crystal has an inversion, which with time reversal keeps every level twofold, so no band's spins are split.", "The remaining notes are on the crystal's structure and ground state.", "The gap of a halide in r²SCAN+rVV10 is typically 25 to 35% too narrow, by our tests.", "With spin–orbit coupling a gap in r²SCAN+rVV10 is usually too narrow, so it needn't be nearer the real one than the gap without."], "caution": "Some of these results are doubtful; see the notes after them.", "values": {"r²SCAN_gap_without_the_coupling_eV": 4.54, "r²SCAN_gap_with_the_coupling_eV": 4.23, "valence_top_at": "Γ", "conduction_bottom_at": "Γ", "valence_spin_splitting_meV": 0, "valence_spin_splitting_coefficient_α_eV_Å": 0, "conduction_spin_splitting_meV": 0, "conduction_spin_splitting_coefficient_α_eV_Å": 0}, "structure": {"cell": {"a": 22.394, "b": 5.139, "c": 10.314, "beta": 103.13}, "sites": [["Cs", "2a", 0, 0, 0], ["Rb", "2c", 0, 0, 0.5], ["Rb", "4i", 0.3362, 0, 0.1686], ["K", "4i", 0.3307, 0, 0.6627], ["I", "4i", 0.1686, 0, 0.5773], ["I", "4i", 0.1715, 0, 0.0949], ["I", "4i", 0.4947, 0, 0.7364]], "relaxed_in": "r²SCAN+rVV10", "starting_structure": "a calculated one from the Alexandria database"}, "ground_state": {"method": "r²SCAN+rVV10", "program": "dft", "energy_above_hull_meV_per_atom": 15, "magnetic_order": "none"}, "notes_on_the_results": {"notes": ["Without the coupling, the valence edge at Γ has three levels within 7.8 meV. With it, the second pair of levels there lies 6.0 meV lower than the first, and the third 186 meV lower. The closest fit to one threefold level has a split-off energy of 183 meV. That doesn't count as a value, since without the coupling another level lies only 166 meV beyond them, and may be among those pairs.", "Without the coupling, the conduction edge isn't a threefold level that lies clear of the other bands, so it gets no split-off energy."]}, "run_times": {"this_property": ["r²SCAN single point (12 atoms, 25 k-points): 18 s on 4 vCPUs (Intel Xeon).", "r²SCAN single point (12 atoms, 80 k-points): 6 s on 16 vCPUs (AMD EPYC).", "r²SCAN single point with band energies (12 atoms, 25 k-points, bands at 49 k-points): 14 s on 16 vCPUs (Intel Xeon).", "r²SCAN single point with band energies (12 atoms, 25 k-points, bands at 5 k-points): 23 s on 4 vCPUs (Intel Xeon).", "r²SCAN+SOC single point with band energies (12 atoms, 25 k-points, with a search for the band edges over many further k-points): 16 s on 16 vCPUs (AMD EPYC).", "Together these used 12 vCPU-minutes."]}}